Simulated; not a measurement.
{"formula": "LaNiCuIn2", "space_group": "P4/nmm", "property": "relaxed structure and formation energy", "method": {"name": "r²SCAN", "program": "dft", "known_error": "On alloys and other crystals with few anions or none in our tests, it missed measured formation enthalpies by 0.05 eV per atom and volumes by 1.5% on average. Its competing phases and elements may have used any of our builds. Put on one zero, their energies agreed within 0.13 meV per atom in nine of ten, but about one magnetic run in fifty ended in another state."}, "notes": ["A learned potential took the relaxation's first steps, and DFT finished it. No distortion of lower symmetry was looked for, except any that an order of spins or orbitals brings, so the crystal may be unstable against one.", "The hull is built from a list of measured and predicted phases of these elements, in the same method. Most of those were relaxed by a learned potential and then loosely by DFT, which in a few left the potential's cell as it was.", "In our tests the cohesive energies of 22 transition metals missed by 0.4 eV per atom on average, and a compound carries its elements' errors in proportion.", "The states at the Fermi level are averaged over about 0.1 eV.", "A label such as In1 counts that element's sites, in the structure's order.", "Our list of phases has no other structure of this formula, so none was compared."], "values": {"formation_energy_eV_per_atom": -0.374, "energy_above_hull_meV_per_atom": 58, "cohesive_energy_eV_per_atom": 3.83, "band_gap_eV": 0.0, "states_at_fermi_level_per_eV_per_atom": 0.68, "unenhanced_sommerfeld_coefficient_mJ_per_K2_per_mol_of_atoms": 1.61, "density_g_per_cm3": 7.75, "volume_Å3_per_atom": 21.03, "magnetic_order": "none", "dimensions_of_bonding": 3, "is_polar": false, "nearest_neighbours_Å": {"Ni–In": 2.49, "Cu–In": 2.63, "La–Cu": 3.32}, "neighbours": {"La": "4 Cu at 3.32 Å, 8 In (4 at 3.42 and 4 at 3.47 Å) and 4 Ni at 3.51 Å", "Ni": "5 In (1 at 2.49 and 4 at 2.60 Å) and 4 La at 3.51 Å", "Cu": "4 In at 2.63 Å, 4 Cu at 3.23 Å and 4 La at 3.32 Å", "In1": "4 Ni at 2.60 Å, 4 In at 3.23 Å and 4 La at 3.47 Å", "In2": "1 Ni at 2.49 Å, 4 Cu at 2.63 Å and 4 La at 3.42 Å"}, "lowest_mixture_of_other_formulas": [{"formula": "La5Ni6In11", "space_group": "Cmmm", "share_of_atoms": 0.733, "formation_energy_eV_per_atom": -0.516, "structure_is_from": "the Materials Project"}, {"formula": "LaCu5In", "space_group": "Pnnm", "share_of_atoms": 0.233, "formation_energy_eV_per_atom": -0.233, "structure_is_from": "the Materials Project"}, {"formula": "Cu", "share_of_atoms": 0.033}], "energy_above_that_mixture_meV_per_atom": 58}, "structure": {"origin_choice": 2, "cell": {"a": 4.575, "c": 10.049}, "sites": [["La", "2c", 0.25, 0.25, 0.24], ["Ni", "2c", 0.25, 0.25, 0.6232], ["Cu", "2a", 0.75, 0.25, 0], ["In", "2b", 0.75, 0.25, 0.5], ["In", "2c", 0.25, 0.25, 0.8712]], "relaxed_in": "r²SCAN", "before_relaxation": {"source": "a calculated one from the Open Quantum Materials Database", "space_group": "P4/nmm", "origin_choice": 2, "cell": {"a": 4.543, "c": 10.324}, "sites": [["La", "2c", 0.25, 0.25, 0.2447], ["Ni", "2c", 0.25, 0.25, 0.6287], ["Cu", "2a", 0.75, 0.25, 0], ["In", "2b", 0.75, 0.25, 0.5], ["In", "2c", 0.25, 0.25, 0.8713]]}}, "notes_on_the_results": {"notes": ["The formation energy is relative to double hcp La, ferromagnetic fcc Ni, fcc Cu and tetragonal In.", "No lower state came from starting with parallel or opposed spins."]}, "run_times": {"relaxation_and_ground_state": ["The learned potential PET-OMat, first guess at the structure, which DFT may not use (10 atoms): 8 s on 4 vCPUs (AMD EPYC).", "r²SCAN single point, 9 runs: from 11 s (10 atoms, 144 k-points, light settings) to 49 s (20 atoms, 72 k-points, spin-polarised, light settings) on 4 vCPUs (Intel Xeon), summing to 3.8 min.", "r²SCAN single point, 2 runs (20 atoms, 72 k-points, spin-polarised, light settings): 17 to 18 s each on 16 vCPUs (AMD EPYC).", "r²SCAN relaxation (10 atoms, 192 k-points, 6 steps): 10 s on 16 vCPUs (Intel Xeon).", "r²SCAN single point with band energies (10 atoms, 216 k-points, bands at 121 k-points): 9 s on 16 vCPUs (AMD EPYC).", "Together these used 30 vCPU-minutes."]}}